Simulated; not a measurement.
{"formula": "K2BaUSe4", "space_group": "P2/m", "property": "orbital make-up of the electronic states", "method": {"name": "r²SCAN+rVV10, with Löwdin's projections of the states", "program": "our DFT code", "known_error": "In our tests on 61 crystals, our DFT code and VASP agreed within 0.05 eV on a centre and 1 point on a share nine times in ten, but another choice of orbitals often changes a share by 10 to 60% of itself, and typically moves a centre by 0.1 eV, or by 0.3 for an early metal's d and 0.7 for a metal's p."}, "notes": ["Our DFT code projects the states on free atoms' orbitals, made orthogonal by Löwdin's method, and our own script averages over energy, so counts and shares are approximate.", "A shell's centre is the mean energy of the middle 80% of its filled states, over all its element's atoms, and its marks are the means around their 10% and 90% points. Its count includes its share of the bonds, so a formally empty shell has one too.", "Energies are from the valence-band top, and states are counted down to −12 eV, or −17 for K 3p, Ba 5p, U 6d and Se 4p. A shell may have gaps between its marks, so its centre is a mean and needn't be a level. Weight in a distant band can pull a mark far out, and the centre too.", "In reality the 5f states of U are much changed by spin–orbit coupling and by correlation, which are left out, so their figures are only a rough guide.", "The shares of the highest filled and the lowest empty state are means over any states that are degenerate with them. Those within 0.3 eV can differ, since a flatter band nearby can outweigh that state.", "The rest of the states lies in shells that aren't named, such as most elements' outer s, or in no orbital, as between the atoms. Most metals' empty p shells aren't projected on, so their neighbours' counts and shares take in part of that weight.", "The empty d shell of Ba is projected on for the shares, and not for the counts.", "The d shells of Ba and U are wide enough to take in part of the neighbours' states, so their weight in the filled states can be too high.", "These states are calculated without spin–orbit coupling, which would split Ba 5p and Se 4p.", "The remaining notes are on the crystal's structure and ground state.", "A partly filled 5f shell has several states in r²SCAN, and a calculation can end in one that is up to 0.1 eV per atom above the lowest, with another gap and another ranking of the magnetic orders.", "The ground state's moments on uranium are the spins alone, without the orbital moments that spin–orbit coupling brings. The real moments on uranium, and their order, may be quite different, or they may vanish.", "r²SCAN puts the filled 5f levels of uranium too high and the empty ones too low, so the real gap may be much wider than r²SCAN's.", "r²SCAN+rVV10 can choose the wrong magnetic order, or give one to a crystal that really has none."], "caution": "The crystal's structure or ground state is in some doubt; see the notes after the results.", "structure": {"cell": {"a": 7.842, "b": 4.426, "c": 7.922, "beta": 108.72}, "sites": [["K", "1a", 0, 0, 0], ["K", "1e", 0.5, 0.5, 0], ["Ba", "1f", 0, 0.5, 0.5], ["U", "1g", 0.5, 0, 0.5], ["Se", "2m", 0.2794, 0, 0.7167], ["Se", "2n", 0.2883, 0.5, 0.2893]], "relaxed_in": "r²SCAN+rVV10", "starting_structure": "a calculated one from the Alexandria database"}, "values": {"filled_shells": {"K 3p": {"electrons_per_atom": 6.0, "centre_eV": -14.03, "lower_mark_eV": -14.6, "upper_mark_eV": -13.3}, "Ba 5p": {"electrons_per_atom": 6.0, "centre_eV": -12.74, "lower_mark_eV": -13.4, "upper_mark_eV": -11.5}, "U 6d": {"electrons_per_atom": 2.3, "centre_eV": null, "lower_mark_eV": null, "upper_mark_eV": -2.0}, "U 5f": {"electrons_per_atom": 2.9, "centre_eV": -0.84, "lower_mark_eV": -2.0, "upper_mark_eV": -0.2}, "Se 4p": {"electrons_per_atom": 4.9, "centre_eV": -2.14, "lower_mark_eV": -3.2, "upper_mark_eV": -1.3}}, "shares_within_0.3_eV_of_the_valence_band_top_percent": {"U 5f": 82, "Se 4p": 13, "U 6d": 2, "Ba 5d": 1, "the rest": 2}, "shares_within_0.3_eV_of_the_conduction_band_bottom_percent": {"U 5f": 77, "Se 4p": 13, "Ba 5d": 5, "the rest": 4}, "shares_of_the_highest_filled_state_percent": {"U 5f": 78, "Se 4p": 21, "the rest": 1}, "shares_of_the_lowest_empty_state_percent": {"U 5f": 81, "Ba 5d": 10, "Se 4p": 7, "the rest": 3}, "other_spins_edge_below_the_valence_band_top_eV": 0.96, "other_spins_edge_above_the_conduction_band_bottom_eV": 0.98, "top_and_bottom_have_opposite_spins": false}, "ground_state": {"method": "r²SCAN+rVV10", "program": "our DFT code", "energy_above_hull_meV_per_atom": 32, "magnetic_order": "ferromagnetic", "kind_of_order_is_decided_in_this_method": false}, "notes_on_the_results": {"notes": ["Part of U 6d lies far down, among the s bands, which pull its lower mark down to −12.3 eV, and can pull its centre too, which comes out at −3.90 eV, so neither is given as a value.", "The highest energy at which K 3p holds most of the states is −13.41 eV, with no empty range between that and the next filled states. The highest energy at which Ba 5p holds most of the states is −12.61 eV, with no empty range between that and the next filled states.", "The remaining notes are on the crystal's structure and ground state.", "The magnetic order is undecided, since the lowest states are too close to rank with confidence.", "The magnetic order is in doubt, since the runs that ranked the orders may have filled the orbitals differently."]}, "run_times": {"this_property": ["Our DFT code, r²SCAN+rVV10 single point with density of states, 2 runs (8 atoms, 112 k-points, 832-point k-mesh for the density of states, spin-polarised): 1.8 to 1.9 min each on 16 vCPUs (AMD EPYC).", "Of these, the runs added for the analysis of the shells (methods run: r²SCAN+rVV10) used 28 vCPU-minutes.", "Of these, the runs added for the analysis of the band edges (methods run: r²SCAN+rVV10) used 31 vCPU-minutes.", "A calculation may also rest on runs that weren't added for it."]}}